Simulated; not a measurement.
{"formula": "Rb2LiUCl6", "space_group": "Fm-3m", "property": "magnetic ground state among collinear orders", "method": {"name": "r²SCAN+U (U = 1 eV on uranium)", "program": "dft", "known_error": "On oxides and halides of Ce and uranium we have tested it on only two measured magnets, which are too few to give its error."}, "notes": ["The moments are spins alone, and a site's is that within a sphere whose radius is about 0.4 of its atom's shortest bond.", "The values with spin–orbit coupling rest on a further run, with no atom moved and the spins started along c. All the others leave it out. A small change in an actinide's spin doesn't show that the coupling matters little.", "The moments on uranium are the spins alone, without the orbital moment, which opposes the spin and is usually as large or larger. The real moments on uranium, and their order, may be quite different, or they may vanish.", "In our tests on UO₂, CeO₂ and CeF₃, the gap in r²SCAN+U was about 1 to 3 eV too narrow (against the measured gaps in Chen and Kaltsoyannis, J. Phys. Chem. C 126, 11426, 2022; Lukens et al., Chemical Science, 2023; and Itoh et al., Journal of Luminescence, 2009).", "With spin–orbit coupling a gap in r²SCAN+U is usually too narrow, so it needn't be nearer the real one than the gap without."], "caution": "Some of these results are doubtful; see the notes after them.", "structure": {"cell": {"a": 10.576}, "sites": [["Rb", "8c", 0.25, 0.25, 0.25], ["Li", "4a", 0, 0, 0], ["U", "4b", 0.5, 0.5, 0.5], ["Cl", "24e", 0.241, 0, 0]], "relaxed_in": "r²SCAN+U (U = 1 eV on uranium)", "starting_structure": "a calculated one from the Alexandria database"}, "values": {"magnetic_order": "ferromagnetic", "kind_of_order_is_decided_in_this_method": false, "net_moment_μB_per_formula_unit": 3.0, "magnetisation_T": 0.12, "site_moments_μB": {"U": 2.7}, "with_spin_orbit": {"sizes_of_spin_moments_μB": {"U": 2.59}, "net_spin_moment_μB_per_formula_unit": 2.9}, "without_it_on_the_same_k_points": {"sizes_of_spin_moments_μB": {"U": 2.7}, "net_spin_moment_μB_per_formula_unit": 3.0}, "list_of_orders": [{"order": "parallel spins", "energy_meV_per_magnetic_atom": 0}, {"order": "spins opposed in 2/3 of the U–U pairs at 7.48 Å", "energy_meV_per_magnetic_atom": 0.0}, {"order": "spins opposed in half of the U–U pairs at 7.48 Å", "energy_meV_per_magnetic_atom": 0.1}, {"order": "no moments", "energy_meV_per_magnetic_atom": 2749}]}, "ground_state": {"method": "r²SCAN+U", "program": "dft", "energy_above_hull_meV_per_atom": 42}, "notes_on_the_results": {"notes": ["By their coarse meshes of k-points, the list's energies can be several meV off.", "The magnetic order is undecided, since the lowest states are too close to rank with confidence. One of them has opposed spins and no net moment, and the values are for another. The spins lie 7.5 Å or more apart and hardly couple, so they would be paramagnetic at all but the lowest temperatures.", "This is the lowest state found from four collinear starts. The list's distances and energies, per U, are from rougher runs with fewer k-points, on the structure relaxed from parallel spins. With the full k-points, and relaxed only where that promised a gain, the best other state lies 0.1 meV per U higher. In the list, the state at +2749 is a metal.", "The electrons with a U may settle in several states, and this is the lowest that a search found in this cell. A run that starts from free atoms' orbitals, with high parallel spins, ends instead in a metal. That lies 147 meV per atom above the lowest state that a search of the orbitals finds, with both on a starting guess that a learned potential had relaxed and DFT hadn't."]}}